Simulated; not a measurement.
{"formula": "Ba2AsF7", "space_group": "C2/c", "property": "electronic permittivity and Born charges", "method": {"name": "HSE06 perturbation theory, with the ions held, on the structure from r²SCAN", "program": "dft", "known_error": "In our tests of HSE06 on 19 crystals without moments, the electronic permittivity was typically 2% from the measured one, and at worst 35% too low."}, "notes": ["The indices and the reflectance, at normal incidence, hold well below the gap and above the vibrations, and the polarisability is by Clausius and Mossotti's relation. A single permittivity is a mean over directions, and the single index and the reflectance follow from the mean electronic permittivity. The principal indices are listed lowest first, and the birefringence is their spread.", "Tensors have x along a and y in the plane of a and b, and a Born tensor is that of the atom at its site's listed position, with a row for each direction of the field. An element's sites are numbered in the structure's order.", "The structure's stability wasn't tested in HSE06.", "The remaining notes are on the crystal's structure and ground state.", "The gap of a halide in r²SCAN is typically 25 to 35% too narrow, by our tests."], "values": {"electronic_permittivity": 2.39, "refractive_index": 1.55, "principal_refractive_indices": [1.516, 1.554, 1.567], "birefringence": 0.051, "reflectance_below_the_gap": 0.046, "electronic_polarisability_Å3_per_formula_unit": 12.7, "electronic_permittivity_tensor": [[2.45, 0, -0.01], [0, 2.3, 0], [-0.01, 0, 2.42]], "born_charges_e": [{"site": "Ba", "mean": 2.67, "tensor": [[2.54, 0.03, -0.12], [0.13, 2.77, 0.01], [-0.23, 0.07, 2.71]]}, {"site": "As", "mean": 3.55, "tensor": [[4.34, 0, 0.09], [0, 2.35, 0], [0.37, 0, 3.96]]}, {"site": "F1", "mean": -1.06, "tensor": [[-0.65, 0, -0.11], [0, -1.66, 0], [-0.13, 0, -0.89]]}, {"site": "F2", "mean": -1.3, "tensor": [[-2.18, 0.46, 0.4], [0.16, -0.86, -0.13], [0.39, -0.19, -0.85]]}, {"site": "F3", "mean": -1.3, "tensor": [[-0.96, 0.12, -0.54], [-0.01, -0.84, 0.11], [-0.58, 0.35, -2.09]]}, {"site": "F4", "mean": -1.32, "tensor": [[-1.24, -0.06, 0.27], [-0.12, -1.4, -0.11], [0.3, -0.04, -1.31]]}]}, "structure": {"cell": {"a": 13.875, "b": 7.133, "c": 8.829, "beta": 129.64}, "sites": [["Ba", "8f", 0.1944, 0.0449, 0.1006], ["As", "4e", 0, 0.3895, 0.25], ["F", "4e", 0, 0.1363, 0.25], ["F", "8f", 0.0886, 0.344, 0.1452], ["F", "8f", 0.1661, 0.3507, 0.5078], ["F", "8f", 0.1542, 0.1754, 0.7921]], "relaxed_in": "r²SCAN", "starting_structure": "a calculated one from the Alexandria database"}, "ground_state": {"method": "r²SCAN", "program": "dft", "energy_above_hull_meV_per_atom": 50, "magnetic_order": "none"}, "run_times": {"this_property": ["HSE06 single point (20 atoms, 2×2×2 k-mesh): 19 s on 16 vCPUs (Intel Xeon).", "HSE06 DFPT permittivity and Born charges with their ground state (20 atoms, 2×2×2 k-mesh, further k-points of its own for the field's response): 61 s on 16 vCPUs (Intel Xeon).", "Together these used 21 vCPU-minutes."]}}